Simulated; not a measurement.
{"formula": "La2Ir", "space_group": "Pnma", "property": "optical response and colour of a metal", "method": {"name": "r²SCAN", "program": "dft", "known_error": "In our tests on 21 metals, its reflectance near 633 nm missed the measured one by 4 percentage points in the median, but by 19 to 28 in copper, TiN and AuAl₂, and in an earlier test by 38 in VN."}, "notes": ["The spectrum is that of independent particles, without local fields or spin–orbit coupling. The free electrons' damping isn't calculated, but taken as 0.1 eV. The transitions between bands are smeared by 0.1 eV, and their lifetimes, which would smooth peaks and dips, are left out.", "A reflectance is a flat surface's at normal incidence, and the colour is that of its mirror reflection in daylight. They and ε are means over polarisations. The film is free-standing and has that mean ε, and the sunlight is AM1.5G. The sphere is far smaller than the wavelength, and a value for a range is a mean over photon energy. The dip is the lowest clear local minimum from 390 to 750 nm, and its place is only rough.", "r²SCAN misplaces the f levels of La, so the transitions from or to them are unreliable.", "The lowest plasmon is taken as the first energy at which ε₁ rises through zero with an ε₂ under 2, or under 5 if that zero is sharp. The strongest peak of energy loss can lie far higher. Over 8 eV ε₁ often grazes zero, so the plasmon can be many eV wide, and another zero could have counted. Its energy hasn't been tested against measurement."], "structure": {"cell": {"a": 13.671, "b": 4.297, "c": 6.9}, "sites": [["La", "4c", 0.0106, 0.25, 0.2321], ["La", "4c", 0.2418, 0.25, 0.9211], ["Ir", "4c", 0.3704, 0.25, 0.587]], "relaxed_in": "r²SCAN", "starting_structure": "a calculated one from the Alexandria database"}, "values": {"unscreened_plasma_energy_of_free_electrons_eV": 2.22, "least_unscreened_plasma_energy_over_polarisations_eV": 2.15, "polarisation_of_plasmon_and_onset": "none, as they are those of the mean ε", "lowest_plasmon_eV": 10.98, "interband_onset_eV": null, "reflectance_percent": {"450 nm": 37, "550 nm": 39, "633 nm": 55, "650 nm": 56}, "permittivity_at_633_nm": {"ε1": -4.5, "ε2": 12}, "dip_in_reflectance": {"wavelength_nm": 500, "reflectance_percent": 29}, "interband_ε2": {"0.5 eV": 68, "0.75 eV": 41, "1 eV": 35, "1.25 eV": 30, "1.5 eV": 23, "2 eV": 11, "3 eV": 12, "5 eV": 8.4}, "plasmonic_quality_−ε1/ε2_at_633_nm": 0.39, "colour_CIELAB": {"L*": 70, "a*": 15, "b*": 7, "C*": 17}, "sunlight_absorbed_by_an_opaque_piece_percent": 47, "daylight_through_a_10_nm_film_percent": 47, "width_of_hyperbolic_range_eV": 0.0, "absorption_of_a_small_sphere_in_water_um2_per_um3": {"400 to 700 nm": 19, "700 to 1350 nm": 5.9}, "mean_interband_ε2_from_800_to_2500_nm": 37}, "ground_state": {"method": "r²SCAN", "program": "dft", "energy_above_hull_meV_per_atom": 0, "magnetic_order": "none"}, "notes_on_the_results": {"notes": ["The free electrons' plasma energy is 2.22 eV (2.2 along a, 2.3 along b and 2.2 along c). The mean ε₁ first rises through zero at 0.26 eV, but with an ε₂ of 103 that is too damped to count as a plasmon. The lowest zero that is sharp, or has little loss, is the plasmon at 10.98 eV. By axis, the lowest plasmons are: none under 8 eV (a zero at 0.21 eV is too damped) along a, 2.25 eV (a zero at 0.24 eV is too damped) along b and none under 8 eV (a zero at 0.77 eV is too damped) along c.", "Up to 8 eV, the mean ε₂ of the transitions between bands has a local peak of 14 at 3.4 eV. It is already over 1 at 0.3 eV, the lowest energy that is looked at, so no onset is given. A clear window, in which it stays under 1 just above the plasmon, is looked for only where the plasmon lies under 5 eV.", "At 633 nm, by axis, ε is −6.0 + 15i along a, −6.1 + 9.1i along b and −1.5 + 11i along c. Depending on the polarisation, it reflects 58% along a, 59% along b and 47% along c, a contrast of 11 points by the unrounded values.", "Between 0.5 and 5 eV, a small sphere of it in water absorbs with its most prominent peak at 2.20 eV, where its cross-section for each volume is 28 μm² per μm³ and ε is −1.1 + 5.1i for the polarisation that absorbs most. By 5 eV that cross-section has risen further, to 63. The sphere's plasmon needs ε₁ near −3.5 and a small ε₂.", "From 3.53 eV to 3.96 eV, ε₁ is negative for one polarisation and positive for another, and that is the widest of several such stretches. But to count as hyperbolic it has to be larger in size than ε₂ in both, and no such range is 0.05 eV wide. Within that stretch it comes nearest at 3.60 eV, where ε is −1.3 + 13i along a, 1.3 + 14i along b and 0.50 + 13i along c."]}, "run_times": {"this_property": ["r²SCAN single point with independent-particle optics (12 atoms, 160 k-points, 80-point k-mesh for the optics, 304 bands, k·p interpolation between the k-points): 7.0 min on 4 vCPUs (AMD EPYC)."]}}